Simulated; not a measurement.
{"formula": "CaAu6Zn3", "space_group": "P1", "property": "electric field gradients and quadrupole couplings", "method": {"name": "r²SCAN", "program": "dft", "known_error": "These runs use's own PAW data, which differ from the ground state's."}, "notes": ["The gradients are for atoms at rest. Vzz is the tensor's principal value of largest size. A coupling is the size of eQVzz/h, for the isotope's tabulated quadrupole moment Q (Stone, IAEA, INDC(NDS)-0833, 2021). A site's number counts its element's sites in the structure's order.", "Spin–orbit coupling is left out, which can move the gradients at and beside Au. In our tests it moved some heavy elements' by next to nothing, and Bi's in Bi₂Se₃ by over half."], "caution": "Some of these results are doubtful; see the notes after them.", "structure": {"cell": {"a": 5.636, "b": 5.691, "c": 7.425, "alpha": 67.7, "beta": 67.75, "gamma": 60.2}, "sites": [["Ca", "1a", 0, 0, 0], ["Au", "1a", 0.0734, 0.5697, 0.7861], ["Au", "1a", 0.3222, 0.8688, 0.401], ["Au", "1a", 0.4047, 0.3255, 0.4038], ["Au", "1a", 0.5691, 0.5681, 0.7884], ["Au", "1a", 0.5682, 0.0733, 0.789], ["Au", "1a", 0.8659, 0.4062, 0.4043], ["Zn", "1a", 0.2985, 0.3016, 0.0993], ["Zn", "1a", 0.6344, 0.6344, 0.097], ["Zn", "1a", 0.8381, 0.8447, 0.4711]], "relaxed_in": "r²SCAN", "starting_structure": "a calculated one from the Alexandria database"}, "values": {"sites": {"Ca": {"Vzz_1e21_V_per_m2": 1.49, "asymmetry": 0.11, "isotope": "43Ca", "quadrupole_coupling_size_MHz": 1.47, "highest_NQR_line_MHz": 0.316}, "Au1": {"Vzz_1e21_V_per_m2": -15.1, "asymmetry": 0.71, "Vzz_axis": "at 46° to its shortest bond (to Zn)", "isotope": "197Au", "quadrupole_coupling_size_MHz": 199, "highest_NQR_line_MHz": 108}, "Au2": {"Vzz_1e21_V_per_m2": -13.6, "asymmetry": 0.98, "isotope": "197Au", "quadrupole_coupling_size_MHz": 180, "highest_NQR_line_MHz": 103}, "Au3": {"Vzz_1e21_V_per_m2": -13.9, "asymmetry": 0.98, "isotope": "197Au", "quadrupole_coupling_size_MHz": 184, "highest_NQR_line_MHz": 106}, "Au4": {"Vzz_1e21_V_per_m2": -15.4, "asymmetry": 0.76, "Vzz_axis": "at 44° to its shortest bond (to Zn)", "isotope": "197Au", "quadrupole_coupling_size_MHz": 204, "highest_NQR_line_MHz": 111}, "Au5": {"Vzz_1e21_V_per_m2": -15.6, "asymmetry": 0.9, "Vzz_axis": "at 45° to its shortest bond (to Zn)", "isotope": "197Au", "quadrupole_coupling_size_MHz": 207, "highest_NQR_line_MHz": 116}, "Au6": {"Vzz_1e21_V_per_m2": -13.9, "asymmetry": 0.99, "isotope": "197Au", "quadrupole_coupling_size_MHz": 184, "highest_NQR_line_MHz": 106}, "Zn1": {"Vzz_1e21_V_per_m2": -6.8, "asymmetry": 0.05, "isotope": "67Zn", "quadrupole_coupling_size_MHz": 20.1, "highest_NQR_line_MHz": 6.02}, "Zn2": {"Vzz_1e21_V_per_m2": -6.12, "asymmetry": 0.06, "isotope": "67Zn", "quadrupole_coupling_size_MHz": 18.0, "highest_NQR_line_MHz": 5.41}, "Zn3": {"Vzz_1e21_V_per_m2": 2.96, "asymmetry": 0.05, "isotope": "67Zn", "quadrupole_coupling_size_MHz": 8.73, "highest_NQR_line_MHz": 2.62}}}, "ground_state": {"method": "r²SCAN", "program": "dft", "energy_above_hull_meV_per_atom": 77, "magnetic_order": "none"}, "notes_on_the_results": {"notes": ["By Löwdin's projections in the DFT code, Au1's d orbitals hold 9.75 electrons, and dxy + dx²−y² − (dxz + dyz)/2 − dz² is +0.02, with z along the axis of Vzz; Au4's d orbitals hold 9.74 electrons, and dxy + dx²−y² − (dxz + dyz)/2 − dz² is +0.02, with z along the axis of Vzz; Au5's d orbitals hold 9.75 electrons, and dxy + dx²−y² − (dxz + dyz)/2 − dz² is +0.02, with z along the axis of Vzz. These counts move charge from anions to cations, so they compare only between sites with like neighbours, and to about 0.03 electron. A positive imbalance makes Vzz more positive, but uneven p orbitals, which aren't counted, often outweigh it.", "The gradient at Au1, Au2, Au3, Au4, Au5 and Au6 is less sure than the known error says. Those of linear gold(I) were 11 to 38% too small, and those of square-planar gold(III) up to 1.9 mm/s off, most of all where the measured one is near zero.", "At Ca, Zn1, Zn2 and Zn3, a coarser mesh of k-points may change the gradient by up to a quarter, or by 0.04 × 10²¹ V/m² where it is small.", "Where the asymmetry is near 1, Vzz's sign and axis say little.", "The remaining notes are on the crystal's structure and ground state.", "The crystal's structure is within 0.1 Å of space group R3."]}, "run_times": {"this_property": ["r²SCAN single point with electric field gradients (10 atoms, 2,475 k-points): 5.5 min on 16 vCPUs (Intel Xeon).", "r²SCAN single point with electric field gradients on a coarser k-mesh as a check (10 atoms, 1,092 k-points): 2.0 min on 16 vCPUs (Intel Xeon).", "r²SCAN single point (10 atoms, 567 k-points): 47 s on 16 vCPUs (AMD EPYC).", "Together these used 2.2 vCPU-hours."]}}